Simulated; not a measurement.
{"formula": "Cs2Te3", "space_group": "Cmc2_1", "property": "effective masses", "method": {"name": "r²SCAN+rVV10 without spin–orbit coupling or phonons, as the bare bands' conductivity masses, averaged over each edge's carriers at 300 K", "program": "The DFT code and BoltzTraP2 26.3.1", "known_error": "In our tests against HSE06 with spin–orbit coupling, r²SCAN's mean masses were 8% off for the electrons of 12 semiconductors and 13% off for the holes of nine, which were mostly too light."}, "notes": ["A carrier's mass is the harmonic mean over directions.", "The distance to the next band is the least at one k-point, among the states within 0.1 eV of the edge.", "Spin–orbit coupling on its heavy atoms can change the masses markedly.", "Coordinates of k are in the reciprocal axes of the conventional cell.", "The remaining notes are on the crystal's structure and ground state.", "Without spin–orbit coupling, a narrow gap in r²SCAN+rVV10 of a compound of Sb, Te, Hg or Tl can be too wide as well as too narrow."], "structure": {"cell": {"a": 8.581, "b": 12.132, "c": 8.567}, "sites": [["Cs", "4a", 0, 0.0802, 0], ["Cs", "4a", 0, 0.4095, 0.2168], ["Te", "4a", 0, 0.2808, 0.6539], ["Te", "8b", 0.2495, 0.3326, 0.8516]], "relaxed_in": "r²SCAN+rVV10", "starting_structure": "a calculated one from the Materials Project"}, "values": {"electron_mass_mₑ": 0.44, "electron_masses_by_direction_mₑ": {"along a": 0.23, "along c": 0.43, "along b": 4.8}, "electron_density_of_states_mass_mₑ": 0.78, "effective_density_of_conduction_states_at_300_K_per_cm3": 1.7e+19, "conduction_bottom_at": "zone-boundary point k = (0, 1, 0)", "distance_to_the_next_conduction_band_eV": 0.6, "hole_mass_mₑ": 1.6, "hole_masses_by_direction_mₑ": {"along c": 0.85, "along a": 1.6, "along b": 10}, "hole_density_of_states_mass_mₑ": 3.1, "effective_density_of_valence_states_at_300_K_per_cm3": 1.4e+20, "valence_top_at": "near k = (0.63, 0, 0)", "distance_to_the_next_valence_band_eV": 0.03}, "ground_state": {"method": "r²SCAN+rVV10", "program": "dft", "energy_above_hull_meV_per_atom": 0, "magnetic_order": "none"}, "run_times": {"this_property": ["r²SCAN+rVV10 single point with band energies, 6 runs (10 atoms, 60 k-points): from 13 s (bands at 32 k-points) to 2.2 min (bands at 320 k-points) on 16 vCPUs, summing to 5.7 min.", "r²SCAN+rVV10 single point with band energies (10 atoms, 60 k-points, bands at 1 k-point): 25 s on 4 vCPUs (AMD EPYC).", "BoltzTraP2, band interpolation and Boltzmann transport (10 atoms, 5 bands, 680 irreducible k-points): 9 s on 4 vCPUs (AMD EPYC).", "Together these used 93 vCPU-minutes."]}}